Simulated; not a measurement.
{"formula": "VO(H2PO4)2", "space_group": "P4/ncc", "property": "magnetic ground state among collinear orders", "method": {"name": "r²SCAN+U (U = 1 eV on V)", "program": "dft", "known_error": "On oxides and halides with a U in our tests, it told rightly whether a magnet has a net moment or is an antiferromagnet in 158 of 184, missed measured ordered moments by 0.3 μB on average, and gave an order to 10 of 11 that really have none. Its competing phases and elements may have used any of our builds. Put on one zero, their energies agreed within 0.13 meV per atom in nine of ten, but about one magnetic run in fifty ended in another state."}, "notes": ["The moments are spins alone, and a site's is that within a sphere whose radius is about 0.4 of its atom's shortest bond.", "A label such as O1 counts that element's sites, in the structure's order.", "A U can give moments to a compound with one d electron that really has none, as it does the metal SrVO₃, and VO₂, whose ions really pair."], "caution": "Some of these results are doubtful; see the notes after them.", "values": {"magnetic_order": "antiferromagnetic", "kind_of_order_is_decided_in_this_method": false, "net_moment_μB_per_formula_unit": 0.0, "site_moments_μB": {"V": [0.73, -0.73], "O1": [0.12, -0.12]}, "list_of_orders": [{"order": "the ground state's order (spins opposed in none of the V–V pairs at 3.92 Å and all at 6.40 Å)", "energy_meV_per_magnetic_atom": -0.2}, {"order": "spins opposed in none of the V–V pairs at 3.92 Å and half at 6.40 Å", "energy_meV_per_magnetic_atom": -0.1}, {"order": "parallel spins", "energy_meV_per_magnetic_atom": 0}, {"order": "spins opposed in half of the V–V pairs at 3.92 Å and half at 6.40 Å", "energy_meV_per_magnetic_atom": 0.0}, {"order": "spins opposed in all of the V–V pairs at 3.92 Å and all at 6.40 Å", "energy_meV_per_magnetic_atom": 0.0}]}, "structure": {"origin_choice": 2, "cell": {"a": 8.981, "c": 7.835}, "sites": [["V", "4c", 0.25, 0.25, 0.1985], ["H", "16g", 0.078, 0.7125, 0.0554], ["P", "8f", 0.5402, 0.4598, 0.25], ["O", "4c", 0.25, 0.25, 0.4931], ["O", "16g", 0.0731, 0.1239, 0.7424], ["O", "16g", 0.1141, 0.6138, 0.0874]], "relaxed_in": "r²SCAN+U (U = 1 eV on V)", "starting_structure": "a measured one from the Crystallography Open Database"}, "ground_state": {"method": "r²SCAN+U", "program": "dft", "energy_above_hull_meV_per_atom": 0}, "notes_on_the_results": {"notes": ["By their coarse meshes of k-points, the list's energies can be several meV off.", "The lowest orders that were compared lie within 1 meV per magnetic atom of each other, so in this method the crystal would order only below about 10 K, if at all, unless other pairs of spins couple more strongly.", "The magnetic order is undecided, since the lowest states are too close to rank with confidence. One of them has a net moment of 1.0 μB per formula unit, and the values are for another. Spins are parallel out to 3.92 Å, and opposed in all of the V–V pairs at 6.40 Å and in all at 7.07 Å. The spins form alternating (100) layers, 4.5 Å apart.", "This is the lowest state found from eight collinear starts. The list's distances and energies, per V, are from rougher runs with fewer k-points, on the structure relaxed from parallel spins. With the full k-points, and relaxed only where that promised a gain, this state lies 0.2 meV per V below parallel spins. Relaxing this order promised next to no gain, so its structure is the one to which the parallel start relaxed. In the rougher runs, an opposed order at 0.0 meV per V has a gap in r²SCAN+U that is 0.27 eV wider than parallel spins'. The list leaves out further states, from +0.1 up.", "The electrons with a U may settle in several states, and this is the lowest that a search found in this cell."]}}